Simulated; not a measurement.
{"formula": "Sr2ZnTeO6", "space_group": "C2/m", "property": "surface energy and band edges", "of": {"face": "(1 1 0)", "termination": "half a plane of Zn, with O at 1.05 Å beneath it as cut"}, "method": {"name": "r²SCAN on a slab, with HSE06 for the band edges that are marked so", "program": "dft", "known_error": "In our tests on ten faces, ionisation energies were on average 0.4 eV off in HSE06 and 0.8 in r²SCAN, and up to 1.1 and 1.7 too low (MgO), and seven faces' affinities 0.3 and 0.4 eV off on average, and up to 0.9 and 1.2; the surface energy is untested."}, "notes": ["The band edges are the crystal's own, and leave out the face's states in the gap.", "The cut leaves half of one plane on each side, and a face that ends in a whole plane can have very different values.", "The cut breaks 21.8 Sr–O (2.63 to 2.97 Å) and 10.9 Zn–O (2.08 to 2.09 Å) bonds per nm², for the two new faces together.", "The slab is bare and stoichiometric. A learned potential (PET-OMat) chose its cut and starting positions, from which r²SCAN relaxed it, with its middle held. A reconstruction may have been missed.", "The values leave out spin–orbit coupling.", "The remaining notes are on the crystal's structure and ground state.", "The gap of an oxide of Zn, Cd, In or tetravalent Sn in r²SCAN is often half the real one."], "structure": {"cell": {"a": 9.711, "b": 5.612, "c": 5.671, "beta": 125.55}, "sites": [["Sr", "4i", 0.2501, 0, 0.7473], ["Zn", "2a", 0, 0, 0], ["Te", "2d", 0, 0.5, 0.5], ["O", "4i", 0.2598, 0, 0.2032], ["O", "8j", 0.03, 0.2588, 0.292]], "relaxed_in": "r²SCAN", "starting_structure": "a calculated one from the Open Quantum Materials Database", "slab": {"atoms": 100, "thickness_A": 22.9, "surface_cell": {"a": 5.62, "b": 9.78, "gamma": 90.7}}}, "values": {"surface_energy_J_per_m2": 1.04, "ionisation_energy_eV": 5.45, "electron_affinity_eV": 3.04, "ionisation_energy_hse06_eV": 6.19, "electron_affinity_hse06_eV": 2.73, "gap_at_face_eV": 2.21, "filled_surface_states_above_valence_top_eV": 0.21, "tensile_surface_stress_averaged_over_directions_N_per_m": -0.8, "outer_atoms_move_out_from_slab_middle_A": {"Zn": -0.68}}, "ground_state": {"method": "r²SCAN", "program": "dft", "energy_above_hull_meV_per_atom": 6, "magnetic_order": "none"}, "run_times": {"this_property": ["The learned potential PET-OMat, first guess at the structure, which DFT may not use (10 atoms): 9 s on 4 vCPUs (AMD EPYC).", "The learned potential PET-OMat, screening and relaxations of candidate slabs, 3 runs (at most 128 atoms): from 2.2 min (1 face) to 8.5 min (12 faces) on 16 vCPUs, summing to 13 min.", "r²SCAN relaxation in a fixed cell, 5 runs (6 k-points, cell with vacuum): from 27 s (60 atoms, 6 steps) to 51 s (60 atoms, 8 steps) on 16 vCPUs (AMD EPYC), summing to 3.4 min.", "r²SCAN single point, 9 runs: from 8 s (20 atoms, 72 k-points) to 62 s (100 atoms, 12 k-points, cell with vacuum) on 16 vCPUs (AMD EPYC), summing to 4.4 min.", "r²SCAN single point (20 atoms, 72 k-points): 22 s on 4 vCPUs (AMD EPYC).", "r²SCAN single point with band energies, 2 runs (100 atoms, 12 k-points, bands at 22 k-points, cell with vacuum): 1.9 to 2.0 min each on 16 vCPUs (AMD EPYC).", "r²SCAN single point with band energies, 2 runs (10 atoms, bands at 1 k-point): 8 s (4×4×4 k-mesh) and 8 s (60 k-points) on 4 vCPUs (AMD EPYC).", "HSE06 single point with band energies (10 atoms, 4×4×4 k-mesh, bands at 2 k-points): 11 s on 16 vCPUs (AMD EPYC).", "HSE06 single point, 2 runs (60 atoms, 6 k-points, cell with vacuum): 96 s to 1.8 min each on 16 vCPUs (AMD EPYC).", "Together these used 7.7 vCPU-hours.", "These runs were for 3 cuts of its faces together."]}}